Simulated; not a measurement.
{"formula": "AgPdAuO4", "space_group": "Imma", "property": "elastic stiffness", "method": {"name": "r²SCAN, from the stresses under strains of about 1% with the atoms relaxed, at 0 K", "program": "dft", "known_error": "In our tests of r²SCAN on semiconductors and insulators without moments, the bulk modulus was typically 6% from the measured one (167 crystals), and the shear modulus 4%, mostly too high (57). The strained cells have tetrahedra with Blöchl's correction."}, "notes": ["The constants are the independent ones, in Voigt's notation, with x along a and y in the plane of a and b.", "The first three moduli are a polycrystal's, as Hill's means of Reuss's and Voigt's bounds, and they give the sound speeds and the Debye temperature. The hydrostatic bulk modulus is a single crystal's, in the limit of zero pressure. The minimum conductivity is Cahill's estimate of what vibrations alone would carry in the same solid fully disordered, at high temperature, and isn't the crystal's.", "An elastically stable crystal can still have unstable vibrations.", "The values leave out spin–orbit coupling.", "The remaining notes are on the crystal's structure and ground state.", "r²SCAN puts Cu's and Ag's filled d levels too high, so such a compound's gap is typically 0.8 to 1.5 eV too narrow, and can close."], "caution": "Some of these results are doubtful; see the notes after them.", "values": {"bulk_modulus_GPa": 123, "shear_modulus_GPa": 22.0, "young_modulus_GPa": 62.3, "poisson_ratio": 0.42, "elastically_stable": true, "elastic_constants_GPa": {"C11": 172, "C12": 72.1, "C13": 116, "C22": 183, "C23": 99.3, "C33": 192, "C44": 38.3, "C55": 8.5, "C66": 8.1}, "density_g_per_cm3": 8.45, "hydrostatic_bulk_modulus_GPa": 122, "bulk_modulus_bounds_GPa": [122, 125], "shear_modulus_bounds_GPa": [15.7, 28.3], "universal_anisotropy_index": 4.0, "bulk_over_shear_modulus": 5.6, "young_moduli_along_x_y_z_GPa": [100, 130, 97.0], "linear_compressibilities_along_x_y_z_per_TPa": [3.5, 3.35, 1.36], "longitudinal_sound_speed_km_per_s": 4.25, "transverse_sound_speed_km_per_s": 1.61, "mean_sound_speed_km_per_s": 1.83, "debye_temperature_K": 230, "minimum_lattice_thermal_conductivity_W_per_m_K": 0.74}, "structure": {"cell": {"a": 5.939, "b": 6.083, "c": 10.34}, "sites": [["Ag", "4e", 0, 0.25, 0.6511], ["Pd", "4a", 0, 0, 0], ["Au", "4c", 0.25, 0.25, 0.25], ["O", "8h", 0, 0.0372, 0.1953], ["O", "8i", 0.2188, 0.25, 0.9858]], "relaxed_in": "r²SCAN", "starting_structure": "a calculated one from the Alexandria database"}, "ground_state": {"method": "r²SCAN", "program": "dft", "energy_above_hull_meV_per_atom": 100, "magnetic_order": "none"}, "notes_on_the_results": {"notes": ["The crystal is so anisotropic that its polycrystal's shear modulus, and what follows from that, is only a rough guide."]}, "run_times": {"this_property": ["r²SCAN relaxation in a fixed cell for the elastic constants, 7 runs (14 atoms, 12×12×12 k-mesh): from 17 s (1 step) to 49 s (5 steps) on 16 vCPUs (AMD EPYC), summing to 4.4 min.", "r²SCAN single point for the elastic constants (14 atoms, 12×12×12 k-mesh): 16 s on 16 vCPUs (AMD EPYC).", "Together these used 75 vCPU-minutes."]}}